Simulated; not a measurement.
{"material": "amorphous Sn₅₆Si₃₀In₁₄ oxide", "nominal_atomic_percent": {"In": 4.78, "O": 65.87, "Si": 10.24, "Sn": 19.11}, "how_its_cells_were_made": "The learned potential PET-MAD-S 1.6 cooled 6 melts of about 99 atoms (starting temperature 3400 to 4100 K) at 75 to 90 K/ps, with its pressure corrected to DFT's, to 45% of their starting temperature, and then to 300 K in a few ps. VASP, in r²SCAN+rVV10 without spin, then relaxed each glass's atoms and volume at 0 K. Springs kept the hot anions from pairing. So fast a quench leaves more disorder than a real glass has, and the composition may really crystallise or unmix.", "cell": "Number 5 of 6. One cell's values scatter about the glass's.", "atoms_in_the_cell": {"In": 6, "O": 67, "Si": 10, "Sn": 19}, "structure": {"method": "A learned potential's quench, last relaxed in r²SCAN+rVV10 by our DFT code.", "cubic_cell_side_angstrom": 11.034, "positions_angstrom": {"In": [[10.69, 4.58, 8.03], [8.26, 3.28, 6.06], [4.84, 8.4, 10.3], [4.49, 9.09, 3.73], [1.98, 2.79, 2.11], [1.08, 2.51, 10.16]], "O": [[6.16, 10.46, 3.65], [6.34, 3.76, 7.14], [1.45, 1.18, 5.54], [4.32, 5.81, 2.9], [4.95, 1.67, 0.84], [5.77, 0.81, 7.66], [9.6, 6.51, 8.05], [5.73, 8.56, 8.44], [10.42, 1.55, 10.95], [9.1, 10.16, 0.91], [0.38, 10.21, 7.53], [0.67, 2.53, 8.21], [8.12, 3.82, 4.08], [5.49, 7.24, 0.88], [0.9, 0.8, 2.53], [5.47, 9.83, 6.04], [10.62, 6.45, 1.57], [7.12, 5.71, 9.76], [9.43, 1.52, 6.21], [7.01, 9.68, 10.52], [4.64, 5.86, 7.38], [1.44, 5.32, 9.11], [6.45, 2.49, 2.61], [7.77, 2.72, 10.55], [1.88, 3.73, 4.08], [10.63, 4.52, 3.61], [1.04, 7.61, 7.26], [2.26, 1.4, 0.34], [3.27, 10.91, 7.35], [9.21, 9.15, 9.45], [0.58, 4.47, 6.2], [0.46, 9.28, 2.08], [3.42, 3.82, 0.59], [1.36, 6.32, 4.37], [9.0, 5.59, 5.58], [7.23, 7.06, 6.73], [2.65, 8.41, 3.04], [7.95, 10.28, 7.23], [3.42, 7.86, 6.65], [7.04, 6.18, 3.04], [4.62, 1.22, 5.35], [8.34, 7.64, 0.55], [0.85, 10.33, 10.38], [2.57, 8.77, 8.9], [2.99, 10.1, 4.92], [2.95, 9.16, 0.33], [8.9, 9.86, 4.37], [0.45, 9.36, 4.9], [9.58, 8.18, 6.28], [10.16, 4.52, 10.15], [4.76, 10.5, 9.88], [2.11, 6.31, 1.15], [5.56, 4.92, 5.03], [0.61, 7.75, 10.17], [3.67, 3.65, 6.51], [3.89, 10.71, 2.3], [8.58, 4.81, 1.52], [7.52, 1.52, 4.67], [5.42, 7.47, 4.64], [3.56, 2.18, 3.3], [0.66, 3.72, 0.85], [9.08, 2.06, 2.28], [5.22, 3.2, 9.66], [9.93, 7.48, 3.75], [5.73, 4.52, 0.86], [3.8, 6.57, 9.98], [8.78, 3.73, 7.96]], "Si": [[1.73, 8.99, 10.29], [7.89, 2.41, 3.31], [4.67, 0.18, 6.63], [8.77, 6.75, 6.65], [8.48, 9.09, 10.92], [5.03, 4.51, 6.53], [9.97, 8.74, 4.76], [5.6, 6.02, 3.83], [0.78, 4.83, 4.65], [4.94, 3.2, 0.21]], "Sn": [[7.19, 6.05, 0.67], [7.44, 10.69, 5.36], [9.36, 3.16, 0.58], [2.93, 2.43, 5.2], [3.71, 0.12, 0.33], [2.7, 6.7, 8.28], [6.6, 10.37, 8.71], [0.52, 5.71, 11.03], [10.55, 8.35, 8.32], [1.0, 7.28, 2.67], [9.01, 5.6, 3.42], [5.19, 1.1, 3.05], [0.09, 1.11, 6.96], [4.01, 5.8, 0.92], [10.86, 10.94, 0.99], [5.42, 7.72, 6.69], [2.1, 9.4, 6.68], [1.67, 10.2, 3.43], [7.07, 3.87, 9.1]]}}, "density": {"method": "The volume that VASP's r²SCAN+rVV10 gave after the learned potential's quench.", "known_error": "It was 4% from the measured density (root mean square) in 45 oxide glasses and dense films.", "g_per_cm3": 5.31}, "thermal_conductivity": {"method": "Calculated by the harmonic theory of Allen and Feldman, in r²SCAN+rVV10 without spin, by our plane-wave PAW DFT code. That relaxed the cell's atoms again at its volume, to 0.003 eV/Å, and found its force constants by perturbation theory, at 500 eV and Γ. They were interpolated to 4×4×4 wavevectors, with the long-ranged forces of the Born charges. A mode's diffusivity sums its couplings to the others by the heat flux, and we gave that sum's delta function a Gaussian's standard deviation of 1.2 meV, which is four spacings of the lower half of the modes. The modes have Bose–Einstein statistics, and the structure is frozen at every temperature. Anharmonicity, the long free paths of sound waves, any electrons' heat and a film's interfaces are left out.", "known_error": "It usually reads low, and it failed its check on films. For about 55 bulk oxide glasses at room temperature, it gave a median 0.8 of the measured value, and 0.65 to 1.1 for eight in ten. About a quarter of those were measured as diffusivities, which we multiplied by our own heat capacities. For 19 oxide and nitride films the median was 0.8 too, but that range was 0.5 to 1.6, and it predicted the changes between one laboratory's films no better than assuming none. In–Zn and In–Ga–Zn oxides read 0.45 to 0.75, and no oxide of Hf or Zr could be checked. Other temperatures are nearly unchecked, and the cold values can be much lower still, as Si₃N₄'s was at 100 K.", "at_300_k_w_per_m_k": 0.635, "along_x_y_and_z_at_300_k_w_per_m_k": [0.649, 0.592, 0.665], "by_temperature_w_per_m_k": {"100 K": 0.378, "150 K": 0.484, "200 K": 0.554, "250 K": 0.602, "300 K": 0.635, "400 K": 0.678, "500 K": 0.703, "600 K": 0.718}}, "dielectric_response": {"method": "Perturbation theory in r²SCAN+rVV10 by our DFT code, on a shifted 2×2×2 mesh, with the ions' part from the harmonic modes at Γ. One soft mode can dominate that part in a cell.", "known_error": "These weren't themselves checked against measurements. In 356 oxide cells both constants were a median 2% above those of a method in VASP, whose static constant erred by about 25% against measured oxides. That one was 1.6 to 1.8 times too high for five of nine films with much La or Zr, and only 0.4 to 0.6 of the four highest measured constants, those of Nb₂O₅, SrTa₂O₆, LaLuO₃ and a bismuth borate.", "electronic_dielectric_constant": 3.61, "static_dielectric_constant": 12.6, "mean_born_charges_e": {"In": 3.24, "O": -1.92, "Si": 3.35, "Sn": 3.97}}, "run_times": ["r²SCAN+rVV10 relaxation, perturbation theory with a field and Allen–Feldman sums in our DFT code (102 atoms): 605 s on 16 vCPUs (AMD EPYC)."]}